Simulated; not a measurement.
{"fragment": "CH3CNC(CH3)NC(CH2)CH2", "formula": "C7H10N2", "face": "δ-Ni₂Si(100)", "about": "Part of a network of reactions for the thermal atomic layer deposition of Ni2Si on itself. The slab was cut from the crystal at rev-vdW-DF2's lattice (a = 5.016, b = 3.715, c = 7.040 Å), and is 6.9 Å thick, with its lowest 44% of atoms held and Ni outermost. In rev-vdW-DF2 it had the lowest surface energy, by only 1 to 3%, of 57 endings of 9 low-index faces that aren't polar, each in its smallest cell, at chemical potentials midway between those of the film's equilibria with its two neighbouring solids. In rev-vdW-DF2's tests of this slab with Cl, CO and an adatom, a finer k-mesh than the energies' moved an energy of adsorption by up to 0.007 eV (0.5%), a wider cell (where the site was the same) by 0.009 eV (0.7%), and more held layers by 0.07 eV (5.0%), where the percentages are of those energies' mean size. The film is taken to be this form of the crystal, though it may grow in another, or be amorphous.", "method": "Plane-wave PAW DFT. rev-vdW-DF2 made the structures and vibrations, from starts that learned potentials proposed, and r²SCAN+rVV10, optB88-vdW and RPBE are single points on those structures. optB88-vdW is close kin to rev-vdW-DF2, so their agreement shows little, and RPBE has no dispersion, so it binds large fragments too weakly. A star marks what is adsorbed. Each fragment is alone in its cell on a clean face, where a film that grows is crowded and rough. Energies are electronic, with no zero-point energy unless they say so. The slab is Ni48Si24, with its lowest 32 atoms held, in a cell of 1.05 nm² by 25 Å, with a dipole correction. Its k-mesh is 2×2 shifted for structures and 3×3 for energies, which are extrapolated from a Gaussian smearing of 0.2 eV. Each energy had a search for lower electronic states. rev-vdW-DF2's also tested for a magnet, and the other methods have spin only where it found one. Free molecules and solids were relaxed in rev-vdW-DF2 too, in cells and meshes of their own, and each method has one cutoff for them and the slab. Atoms count as bonded within 1.22 times the sum of their covalent radii plus 0.1 Å, and hollows of different stacking aren't told apart. Wavenumbers are with the slab held still, so by the reduced mass the stretch of a bond to one of its atoms is too low, by up to about half where that atom is much the lighter.", "search": "The learned potential PET-MAD relaxed 112 starts, which were made by docking it at random sites. It then tried 96 changes to the lowest. Another learned potential relaxed 144 more starts. DFT relaxed 5 of the proposed structures.", "known_errors": ["Against 9 binding energies of H, O and small molecules on Ru, Rh and Ir, derived from measurements, the mean absolute error was 0.33 eV (29% of the mean size) in rev-vdW-DF2, 0.49 (43%) in r²SCAN+rVV10, 0.33 (29%) in optB88-vdW and 0.29 (25%) in RPBE. In rev-vdW-DF2, all of them were too strong. RPBE's error is mostly that of NH₃ and two alkanes, which it binds too weakly or not at all. In rev-vdW-DF2, 7 differences between them of over 0.2 eV (0.61 on average) were 25% off, and 100% had the right sign. So rev-vdW-DF2 missed our pass mark (0.2 eV and 25%, with differences under 50% off and 85% right in sign). Trends between faces are barely tested. No measured case had a halogen, a precursor or a large ligand, or was on Mo or a compound.", "A random 75 early fragments were searched again, about three times as hard and from another seed. In rev-vdW-DF2 that found a state over 0.1 eV lower (3% of a mean formation energy) in 6 of them, by at most 0.8 eV. The larger ones among them had had about 50 to 65 starts on PET-MAD, where later ones have 112."], "first_starts_that_became_something_else_on_PET-MAD": {"cyclo[C(CH2)2C(CH3)NC(CH3)N]*": 3, "cyclo[C(CH2)CH2C(CH3)NC(CH3)N]*": 2, "cyclo[C(NC(CH3)(NCCH3))CH2CH2]*": 1, "cyclo[C(CH2)CH2N(C(CH3)(NCCH3))]*": 1}, "formation_energy_eV": {"reaction": "7 CH4(g) + 2 NH3(g) → CH3CNC(CH3)NC(CH2)CH2* + 12 H2(g)", "rev-vdW-DF2": 7.09, "r²SCAN+rVV10": 7.9, "optB88-vdW": 7.06, "RPBE": 10.08, "range": "3.02 eV, 38% of their mean size (0.84 eV without RPBE)", "signs": "agree"}, "in_rev-vdW-DF2": {"bonded": "C to 1 Ni (×4); N to 1 Ni; N to 1 Si", "bonds_to_the_slab_Å": {"C1–Ni(s)": [2.05], "C4–Ni(s)": [2.25], "C5–Ni(s)": [2.03], "N8–Ni(s)": [1.92], "N14–Si(s)": [1.9], "C15–Ni(s)": [1.85]}, "own_bonds_Å": {"C1–C4": 1.48, "C4–C5": 1.41, "C4–N8": 1.44, "N8–C9": 1.31, "C9–C10": 1.5, "C9–N14": 1.38, "N14–C15": 1.35, "C15–C16": 1.5}, "bader_charge_e": -0.96, "bader_charges_e": {"C1": -0.17, "C4": 0.24, "C5": -0.13, "N8": -1.12, "C9": 0.98, "C10": 0.03, "N14": -1.42, "C15": 0.33, "C16": 0.01}, "work_function_eV": {"clean": 4.95, "with_it": 3.54}, "d_band_centre_of_the_bonded_atoms_when_clean_eV": -1.41, "largest_move_of_a_slab_atom_Å": 0.56, "poses_and_their_eV_above_it_on_the_structures_mesh": [["C to 1 Ni (×4); N to 1 Ni; N to 1 Si", 0.0], ["C to 1 Ni (×4); N to 1 Si; N to 1 Ni", 0.08], ["C to 1 Ni (×3); N to 1 Ni; N to 1 Si", 0.24], ["C to 1 Ni (×2); N to 1 Ni (×2); C to 1 Ni and 1 Si", 0.26]], "structure_Å": "C1 0.00 0.00 1.73; H2 0.21 1.04 2.01; H3 -0.76 -0.45 2.38; C4 1.22 -0.83 1.69; C5 1.28 -2.18 2.09; H6 0.41 -2.60 2.60; H7 2.25 -2.61 2.34; N8 2.45 -0.21 1.27; C9 3.17 0.62 1.98; C10 2.83 0.99 3.40; H11 2.61 2.06 3.47; H12 1.96 0.42 3.73; H13 3.67 0.77 4.07; N14 4.22 1.20 1.29; C15 5.21 2.07 1.59; C16 5.59 2.44 2.99; H17 4.79 3.03 3.47; H18 6.50 3.05 2.98; H19 5.77 1.54 3.61; Ni(s) -1.22 0.11 0.08; Ni(s) 1.11 -2.39 0.08; Ni(s) 2.82 -0.61 -0.57; Si(s) 4.44 1.06 -0.59; Ni(s) 6.03 2.72 0.07"}, "run_times": ["a search for a fragment's poses with the learned potential PET-MAD (91 atoms): 979 s on 16 vCPUs (Intel Xeon).", "relaxations with a learned potential, and not DFT (91 atoms): 25 s on one shared H100.", "rev-vdW-DF2 relaxation of a slab, 6 runs (72 to 91 atoms): 23 to 379 s each on 16 vCPUs (AMD EPYC, Intel Xeon).", "rev-vdW-DF2 single point on a slab, with a search for lower electronic states, 3 runs (72 to 91 atoms): 17 to 255 s each on 16 vCPUs (AMD EPYC).", "r²SCAN+rVV10 single point on a slab, with a search for lower electronic states, 2 runs (72 to 91 atoms): 100 to 149 s each on 16 vCPUs (AMD EPYC).", "optB88-vdW single point on a slab, with a search for lower electronic states, 2 runs (72 to 91 atoms): 37 to 53 s each on 16 vCPUs (AMD EPYC).", "RPBE single point on a slab, with a search for lower electronic states, 2 runs (72 to 91 atoms): 30 to 134 s each on 16 vCPUs (AMD EPYC, Intel Xeon).", "rev-vdW-DF2 force constants of an adsorbate by finite differences in the DFT code, 4 runs (91 atoms): 422 to 1,376 s each on 16 vCPUs (AMD EPYC, Intel Xeon)."]}